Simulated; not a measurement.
{"material": "amorphous SiO₂/largely crystalline HfO₂ with an oxide layer of 50% Al and 50% Tm", "family": "dipole layers between amorphous silica and largely crystalline hafnia", "design": {"dopant": "Tm", "codopant": "Al", "share": 50}, "added_cations_1e14_per_cm2": {"Al": 3.63, "Tm": 3.63}, "method": "Learned potentials made this structure. NEP89 quenched the two films, and PET-MAD relaxed them, and then, with every mass set to 25 u, melted the middle of the stack at 5000 K, held it at 3200 K for 4.5 ps, cooled it to 1400 K in 9 ps and then to 100 K, and relaxed it. r²SCAN in our DFT code at 500 eV (PAW, Γ point, dipole correction) then relaxed it for up to 12 steps, towards 0.12 eV/Å. Atoms tagged 0 stayed where the potentials put them, and those tagged 2 moved as one body. The undoped stacks' and crystalline oxides' values were calculated beforehand in our DFT code, with the same PAW files. A threshold shift is the vacuum step of a blank, which is the same stack with a layer of HfO₂, less this stack's. The learned potential is poor for open 4f shells, so it melted Lu in place of Tm, and only the DFT relaxation tells the two apart. There Tm is trivalent, with its 4f electrons held in the core, so their levels are left out of the gap.", "check_against_measurements": "This method missed its check: for six elements, differences between mean shifts were 0.32 V off, where 0.25 was allowed and predicting no change gives 0.44. That supports a large change's direction, and not its size. The other quantities are unchecked. Measured with Al alone, in other stacks: +40 mV for each 10¹⁴/cm² (Suarez-Segovia et al., IEEE Electron Device Letters), and +0.12 V for 0.56 nm of its oxide (Zheng et al., IEEE Transactions on Electron Devices, 2022). No measured shift was compared for Tm.", "limits": "There is no silicon channel, gate metal or fixed charge, and the layer was put at the interface by hand. The potentials have no explicit long-range electrostatics. PET-MAD's energies favour large dipoles more than r²SCAN's do, so it probably exaggerates differences between layers. The slab's free faces can set its gap. The melt's height is fixed by an assumed volume for each oxide, which the added thickness mostly repeats.", "note": "This is one small glass. Its step scatters from glass to glass by 0.6 to 1.2 V, depending on the layer, so only the mean of many is a prediction. A state's shares are as our DFT code divides it among the atoms, and another division would give other shares.", "caution": "Some of these results are doubtful; see the notes after them.", "zero_of_the_shifts": "The blank only adds HfO₂ to HfO₂, which should shift nothing, yet its vacuum step lies 0.26 ± 0.05 V from that of the stack with no layer, for an unknown cause. So the zero of these shifts is unsure by about that much, and those from the blank were mostly more negative than the measured ones. This layer's mean shift is negative from the blank and positive from the stack with no layer, so the calculation doesn't show which way it moves a threshold.", "threshold_shift_of_all_cells_V": {"mean": -0.088, "standard_error": 0.086, "cells": 127, "mean_from_the_stack_with_no_layer": 0.173}, "r2SCAN": {"vacuum_step_hafnia_less_silica_eV": -1.494, "slab_gap_eV": 3.923, "highest_filled_state_shares": {"O": 0.95, "Si": 0.01, "Hf": 0.02, "Al": 0.01, "Tm": 0.0}, "lowest_empty_state_shares": {"O": 0.4, "Si": 0.0, "Hf": 0.6, "Al": 0.0, "Tm": 0.0}, "threshold_shift_V": 0.72, "largest_force_left_eV_per_angstrom": 0.456, "dopants": {"Al": {"effective_coordination_number": 4.07, "oxygen_bond_angstrom": 1.81, "share_of_its_oxygens_on_Si": 0.38, "share_of_its_oxygens_on_Hf": 0.46}, "Tm": {"effective_coordination_number": 5.44, "oxygen_bond_angstrom": 2.24, "share_of_its_oxygens_on_Si": 0.26, "share_of_its_oxygens_on_Hf": 0.83}}, "Si_O_Si_bridges": 43, "oxygens_on_one_Si": 10, "O_O_bonds": 0}, "structure_from_the_learned_potentials": {"cell_angstrom": [10.5, 10.5, 29.0], "elements": "O O O O O O Si O O O O Si O Si O O O O O O Si Si O O O Si O O Si Si O O Si O O O Si Si O O O Si O Si O Si O O O O O Si Si Si O O Si Si O Si O Si O Si O O O Si O O O Si O O O Hf O O O Hf Hf Hf O O O Hf Hf O O O O O O O O O O O Hf O O Hf O Hf O Hf O O Hf Hf O O Hf O O Hf Hf Hf O O O O O Hf Hf Hf O O O O O O Hf O O O Hf Hf O O Hf Hf O O Al O O Tm O O O Tm O Tm O Al O O O O Al O Al Tm", "tags": "10001101011011010100010001101011110100110100101110011000110110110010001012112222121121221212222111111221211221212112211222212111121221121112221211111111111111111111", "positions_angstrom": [[2.433, 4.92, 12.203], [0.661, 9.747, 8.341], [6.392, 0.08, 6.077], [7.056, 6.276, 7.966], [9.037, 0.122, 11.34], [6.672, 4.306, 9.882], [3.548, 4.322, 8.588], [10.371, 2.862, 12.167], [1.014, 5.761, 5.718], [1.104, 9.403, 10.854], [3.541, 9.578, 12.721], [2.032, 4.522, 6.017], [5.485, 7.802, 12.753], [6.333, 9.449, 10.063], [0.21, 8.219, 6.223], [8.713, 1.93, 9.544], [8.786, 9.761, 7.066], [3.404, 5.403, 9.776], [6.623, 9.384, 8.491], [3.448, 2.837, 9.236], [7.683, 5.137, 8.897], [4.246, 8.455, 11.864], [4.848, 4.446, 7.619], [6.923, 8.059, 6.141], [3.56, 4.6, 5.366], [10.12, 6.647, 9.668], [4.906, 3.229, 11.594], [0.083, 6.417, 8.13], [1.497, 10.434, 9.619], [8.781, 2.547, 8.091], [7.294, 8.58, 11.065], [1.55, 5.744, 16.057], [1.028, 1.708, 12.007], [3.102, 7.367, 11.451], [0.452, 0.403, 5.963], [8.905, 4.563, 13.831], [10.4, 6.648, 6.52], [6.131, 1.59, 6.644], [0.908, 6.249, 10.561], [7.424, 9.342, 13.7], [1.228, 3.154, 5.568], [7.608, 5.468, 13.594], [7.602, 1.926, 7.203], [0.953, 1.858, 6.529], [9.62, 8.154, 10.045], [5.069, 4.354, 6.012], [8.794, 5.756, 9.922], [4.856, 8.956, 10.434], [7.492, 2.479, 11.725], [2.431, 1.623, 7.139], [10.278, 2.245, 7.584], [9.993, 3.341, 13.704], [7.974, 1.258, 10.78], [3.51, 1.493, 8.331], [5.62, 2.829, 5.692], [5.017, 1.381, 7.797], [7.079, 8.165, 12.624], [6.407, 3.682, 11.39], [8.871, 6.285, 6.033], [2.455, 5.969, 10.978], [1.01, 1.297, 10.379], [7.275, 6.494, 6.375], [6.622, 4.801, 12.522], [9.966, 9.21, 11.223], [2.263, 4.556, 7.629], [8.531, 4.134, 7.959], [6.598, 0.501, 10.433], [10.399, 9.663, 6.896], [6.222, 5.468, 5.62], [3.064, 0.186, 9.14], [0.592, 0.51, 13.077], [7.186, 9.444, 6.956], [7.072, 0.654, 15.512], [4.139, 10.178, 23.622], [7.568, 6.492, 20.036], [9.287, 10.386, 19.563], [9.375, 2.532, 21.621], [7.635, 7.738, 23.577], [7.641, 10.181, 23.625], [5.886, 3.779, 23.205], [2.887, 7.522, 15.921], [7.638, 1.121, 22.1], [0.052, 8.962, 18.97], [7.808, 1.435, 19.849], [4.136, 2.485, 23.572], [0.73, 9.796, 17.085], [4.141, 6.365, 22.099], [9.388, 0.001, 21.811], [9.793, 0.738, 17.857], [4.136, 4.928, 23.63], [1.753, 9.183, 15.419], [2.381, 2.525, 21.619], [0.641, 4.925, 23.634], [9.383, 7.779, 21.619], [5.89, 0.002, 21.807], [5.941, 3.598, 16.14], [0.857, 3.322, 18.166], [2.402, 6.966, 14.068], [2.527, 7.467, 19.491], [6.34, 4.207, 18.862], [1.958, 8.101, 17.665], [5.891, 9.03, 23.197], [5.884, 2.529, 21.617], [0.7, 5.328, 17.799], [7.636, 4.93, 23.634], [9.478, 2.702, 18.804], [4.362, 9.074, 16.179], [0.631, 2.483, 23.575], [9.385, 3.78, 23.209], [6.108, 7.937, 19.384], [5.89, 5.25, 21.815], [3.966, 3.431, 18.986], [7.638, 6.368, 22.105], [5.587, 1.427, 17.699], [2.35, 0.451, 17.76], [2.392, 9.027, 23.197], [0.642, 6.362, 22.102], [4.337, 10.259, 17.928], [9.308, 4.662, 18.833], [2.397, 7.774, 21.613], [7.631, 2.487, 23.577], [4.145, 7.736, 23.57], [9.389, 5.253, 21.822], [4.586, 5.221, 18.3], [4.138, 1.116, 22.097], [9.301, 7.238, 19.378], [9.504, 6.644, 17.477], [4.085, 8.84, 19.311], [4.358, 6.474, 19.944], [0.646, 7.733, 23.569], [7.992, 8.881, 19.568], [2.39, 5.247, 21.812], [9.389, 9.032, 23.202], [2.562, 5.697, 18.504], [9.732, 9.733, 15.66], [0.639, 10.174, 23.628], [5.74, 2.416, 19.456], [9.178, 0.076, 14.048], [4.202, 1.049, 19.914], [2.386, 10.499, 21.808], [0.637, 1.115, 22.102], [2.387, 3.779, 23.205], [8.171, 2.855, 17.296], [5.891, 7.778, 21.613], [5.136, 4.819, 15.203], [6.162, 6.618, 17.882], [0.845, 3.93, 14.324], [1.645, 9.006, 13.302], [2.495, 2.148, 12.416], [4.238, 5.874, 16.336], [0.377, 1.275, 20.039], [7.66, 5.044, 17.358], [6.723, 5.708, 14.951], [6.488, 9.228, 15.786], [9.303, 2.037, 14.396], [2.066, 5.18, 14.297], [8.006, 6.907, 12.995], [0.648, 6.497, 19.896], [3.768, 4.296, 14.188], [6.209, 9.373, 17.913], [6.776, 2.072, 16.468], [9.974, 8.757, 12.76], [3.505, 3.516, 12.551], [2.302, 2.085, 19.285]]}, "structure_after_r2SCAN": {"cell_angstrom": [10.5, 10.5, 29.0], "elements": "O O O O O O Si O O O O Si O Si O O O O O O Si Si O O O Si O O Si Si O O Si O O O Si Si O O O Si O Si O Si O O O O O Si Si Si O O Si Si O Si O Si O Si O O O Si O O O Si O O O Hf O O O Hf Hf Hf O O O Hf Hf O O O O O O O O O O O Hf O O Hf O Hf O Hf O O Hf Hf O O Hf O O Hf Hf Hf O O O O O Hf Hf Hf O O O O O O Hf O O O Hf Hf O O Hf Hf O O Al O O Tm O O O Tm O Tm O Al O O O O Al O Al Tm", "tags": "10001101011011010100010001101011110100110100101110011000110110110010001012112222121121221212222111111221211221212112211222212111121221121112221211111111111111111111", "positions_angstrom": [[2.534, 4.852, 12.153], [0.661, 9.747, 8.341], [6.392, 0.08, 6.077], [7.056, 6.276, 7.966], [9.08, 0.095, 11.344], [6.733, 4.384, 10.006], [3.548, 4.322, 8.588], [10.509, 2.86, 12.115], [1.014, 5.761, 5.718], [1.157, 9.389, 10.825], [3.666, 9.496, 12.688], [2.032, 4.522, 6.017], [5.549, 7.601, 12.564], [6.336, 9.482, 10.046], [0.21, 8.219, 6.223], [8.718, 1.91, 9.536], [8.786, 9.761, 7.066], [3.438, 5.412, 9.755], [6.623, 9.384, 8.491], [3.448, 2.837, 9.236], [7.683, 5.137, 8.897], [4.297, 8.374, 11.785], [4.848, 4.446, 7.619], [6.923, 8.059, 6.141], [3.56, 4.6, 5.366], [10.142, 6.624, 9.668], [5.006, 3.162, 11.504], [0.083, 6.417, 8.13], [1.508, 10.42, 9.589], [8.781, 2.547, 8.091], [7.335, 8.603, 10.976], [2.053, 5.623, 15.893], [1.108, 1.664, 11.924], [3.091, 7.362, 11.364], [0.452, 0.403, 5.963], [9.174, 4.58, 13.738], [10.4, 6.648, 6.52], [6.131, 1.59, 6.644], [0.912, 6.173, 10.567], [7.563, 8.985, 13.669], [1.228, 3.154, 5.568], [7.871, 5.449, 13.506], [7.602, 1.926, 7.203], [0.953, 1.858, 6.529], [9.67, 8.141, 10.024], [5.069, 4.354, 6.012], [8.816, 5.751, 9.899], [4.872, 8.947, 10.375], [7.6, 2.474, 11.752], [2.431, 1.623, 7.139], [10.278, 2.245, 7.584], [10.187, 3.281, 13.666], [8.025, 1.24, 10.795], [3.51, 1.493, 8.331], [5.62, 2.829, 5.692], [5.017, 1.381, 7.797], [7.141, 7.999, 12.459], [6.494, 3.652, 11.464], [8.871, 6.285, 6.033], [2.471, 5.938, 10.952], [0.994, 1.286, 10.302], [7.275, 6.494, 6.375], [6.624, 4.586, 12.848], [10.022, 9.192, 11.199], [2.263, 4.556, 7.629], [8.531, 4.134, 7.959], [6.623, 0.519, 10.456], [10.399, 9.663, 6.896], [6.222, 5.468, 5.62], [3.064, 0.186, 9.14], [0.688, 0.484, 12.988], [7.186, 9.444, 6.956], [7.737, 0.286, 15.393], [4.699, 10.1, 23.292], [8.088, 6.414, 19.705], [9.825, 10.328, 19.246], [9.935, 2.453, 21.291], [8.195, 7.66, 23.247], [8.201, 10.103, 23.295], [6.446, 3.701, 22.875], [3.345, 7.423, 15.64], [8.198, 1.042, 21.77], [0.593, 8.899, 18.714], [8.349, 1.388, 19.529], [4.697, 2.407, 23.242], [1.291, 9.733, 16.832], [4.701, 6.287, 21.769], [9.948, -0.077, 21.481], [10.329, 0.664, 17.537], [4.696, 4.85, 23.3], [2.38, 9.186, 15.24], [2.941, 2.447, 21.29], [1.202, 4.847, 23.305], [9.943, 7.701, 21.289], [6.45, -0.076, 21.478], [6.599, 3.447, 15.553], [1.4, 3.261, 17.906], [2.564, 6.892, 13.895], [3.078, 7.426, 19.184], [6.863, 4.204, 18.439], [2.402, 7.957, 17.374], [6.451, 8.952, 22.867], [6.444, 2.45, 21.287], [1.223, 5.252, 17.618], [8.196, 4.852, 23.304], [10.005, 2.627, 18.498], [4.918, 8.826, 16.024], [1.192, 2.405, 23.245], [9.945, 3.702, 22.879], [6.631, 7.903, 19.127], [6.45, 5.171, 21.485], [4.529, 3.385, 18.626], [8.198, 6.29, 21.775], [6.161, 1.414, 17.297], [2.9, 0.377, 17.502], [2.952, 8.949, 22.868], [1.202, 6.284, 21.772], [4.899, 10.234, 17.623], [9.83, 4.58, 18.542], [2.957, 7.696, 21.283], [8.191, 2.409, 23.248], [4.705, 7.658, 23.24], [9.95, 5.175, 21.492], [5.115, 5.188, 17.968], [4.698, 1.038, 21.767], [9.822, 7.183, 19.082], [9.975, 6.574, 17.187], [4.586, 8.802, 19.008], [4.947, 6.441, 19.614], [1.207, 7.655, 23.239], [8.536, 8.817, 19.294], [2.95, 5.169, 21.482], [9.949, 8.954, 22.872], [3.116, 5.629, 18.263], [10.309, 9.559, 15.378], [1.2, 10.096, 23.298], [6.313, 2.375, 19.049], [9.278, -0.031, 14.046], [4.808, 1.001, 19.554], [2.946, 10.421, 21.479], [1.197, 1.037, 21.772], [2.948, 3.701, 22.875], [8.693, 2.797, 17.002], [6.451, 7.7, 21.283], [5.578, 4.641, 14.8], [6.732, 6.742, 17.48], [1.041, 3.859, 14.302], [1.732, 8.982, 13.242], [2.602, 2.065, 12.268], [4.766, 5.73, 16.017], [0.934, 1.201, 19.72], [8.214, 5.002, 16.969], [7.185, 5.926, 14.906], [6.998, 8.591, 15.814], [9.414, 2.02, 14.35], [2.334, 5.071, 14.162], [8.085, 6.686, 12.508], [1.177, 6.421, 19.585], [4.008, 4.176, 14.035], [6.751, 9.406, 17.762], [7.435, 1.929, 16.027], [10.044, 8.69, 12.711], [3.609, 3.415, 12.443], [2.861, 2.029, 18.965]]}, "notes_on_the_results": {"known_limit": "Where our DFT code holds a lanthanide's 4f shell in the core, it uses pslibrary's PAW files with an added f projector. That projector was set by agreement with VASP, so a repeat in VASP isn't wholly independent. "}, "run_times": ["melt and quench of 2 cells with the learned potential PET-MAD, 64 runs (164 atoms): 3,037 to 5,929 s each on 4 vCPUs (AMD EPYC, Intel Xeon).", "r²SCAN relaxation in our DFT code, 127 runs (164 atoms): 94 to 840 s each on 16 vCPUs (AMD EPYC, Intel Xeon).", "HSE06 single point in our DFT code, 4 runs (164 atoms): 530 to 1,198 s each on 16 vCPUs (AMD EPYC, Intel Xeon)."]}